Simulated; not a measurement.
{"step": "SiH2OH* → SiHOH* + H*", "face": "Mo(110)", "about": "Part of a network of reactions for the thermal atomic layer deposition of Mo on itself. The slab was cut from the crystal at rev-vdW-DF2's lattice (a = 3.149 Å), and is 6.7 Å thick, with its lowest 50% of atoms held. In rev-vdW-DF2's tests of this slab with Cl, CO and an adatom, a finer k-mesh than the energies' moved an energy of adsorption by up to 0.03 eV (1.5%), a wider cell (where the site was the same) by 0.02 eV (0.8%), and more held layers by 0.02 eV (0.9%), where the percentages are of those energies' mean size. ", "method": "Plane-wave PAW DFT in our DFT code. rev-vdW-DF2 made the structures and vibrations, from starts that learned potentials proposed, and r²SCAN+rVV10, optB88-vdW and RPBE are single points on those structures. optB88-vdW is close kin to rev-vdW-DF2, so their agreement shows little, and RPBE has no dispersion, so it binds large fragments too weakly. A star marks what is adsorbed. Each fragment is alone in its cell on a clean face, where a film that grows is crowded and rough. Energies are electronic, with no zero-point energy unless they say so. The slab is Mo64, with its lowest 32 atoms held, in a cell of 1.12 nm² by 25 Å, with a dipole correction. Its k-mesh is 2×2 shifted for structures and 3×3 for energies, which are extrapolated from a Gaussian smearing of 0.2 eV. Each energy had a search for lower electronic states. rev-vdW-DF2's also tested for a magnet, and the other methods have spin only where it found one. Wavenumbers are with the slab held still, so by the reduced mass the stretch of a bond to one of its atoms is too low, by up to about half where that atom is much the lighter. Reactants and products are each at their lowest found, and apart, from runs that aren't among those timed here. Atoms count as bonded within 1.22 times the sum of their covalent radii plus 0.1 Å, and hollows of different stacking aren't told apart.", "search": "The learned potential PET-MAD began 18 scans and 40 guesses with the bonds half made, and refined the lowest, which it also tried at 24 other places. Another learned potential climbed from 32 copies of the lowest tops. DFT tried 2 of the lowest paths, and a lower one may exist. Moves between sites and conformers are taken to be faster than the step. One calculator jumped between all these structures, which is the likely cause of any warning on its trajectory's energy.", "known_errors": ["Against 15 barriers of small molecules on Ru, Rh, Ir and NiAl, derived from measurements (three are those of functionals that match molecular beams, one of them RPBE), the mean absolute error was 0.41 eV (46% of the mean size) in rev-vdW-DF2, 0.50 (55%) in r²SCAN+rVV10, 0.35 (39%) in optB88-vdW and 0.16 (18%) in RPBE. On average rev-vdW-DF2 put the 7 from the gas 0.56 eV (77%) too low, the 5 splittings on the surface 0.29 eV (31%) too low and the 3 recombinations 0.28 eV (22%) too high. In rev-vdW-DF2, 29 differences between them of over 0.2 eV (0.87 on average) were 58% off, and 86% had the right sign. So rev-vdW-DF2 missed our pass mark (0.2 eV and 25%, with differences under 50% off and 85% right in sign). RPBE met it. Trends between faces are barely tested. No measured case had a halogen, a precursor or a large ligand, or was on Mo or a silicide.", "A random 162 steps were searched again on PET-MAD alone, about three times as hard and from another seed. In rev-vdW-DF2 its top was over 0.1 eV lower (about 14% of a typical barrier) in 24, and that much higher in 11. Only 10 of the lower ones were converged saddles that lead to the products, and those were at most 0.5 eV lower.", "As a test of the program alone, VASP made r²SCAN+rVV10 single points on the same structures for 1099 steps of smaller fragments without spin. Its barriers differed from our DFT code's by a mean 0.004 eV (0.6% of their mean size), and by at most 0.03."], "outcome": "The top is a saddle that was converged on DFT's forces, with a negative curvature along its mode. DFT relaxations from its two sides gave the structures before and after it. Those could stop at 0.05 eV/Å, so either may be a shelf and no true minimum.", "top_above_the_reactants_eV": {"rev-vdW-DF2": 0.09, "r²SCAN+rVV10": 0.09, "optB88-vdW": 0.1, "RPBE": 0.09, "range": "0.01 eV, of values near zero (0.01 eV without RPBE)"}, "reaction_energy_eV": {"rev-vdW-DF2": -0.43, "r²SCAN+rVV10": -0.47, "optB88-vdW": -0.42, "RPBE": -0.43, "range": "0.05 eV, 11% of their mean size (0.05 eV without RPBE)", "signs": "agree"}, "rates": {"about": "By transition-state theory, at kT/h over the highest in free energy of the top and the two sides, with no tunnelling, diffusion or count of equivalent paths. Where two fragments meet, a constant is per site, and is to be multiplied by both coverages. The adsorbate's atoms vibrate harmonically on a rigid slab, with imaginary modes and those under 50 cm⁻¹ raised to that, which understates the entropy of what is loosely bound.", "°C": [200, 300, 400], "forward": {"rev-vdW-DF2_zero_point_change_to_the_top_eV": -0.06, "rev-vdW-DF2_prefactor_over_the_top_at_300_°C_per_s": "1.6e+13", "log10_rate_constant_per_s": {"rev-vdW-DF2": [12.9, 13.0, 13.1], "r²SCAN+rVV10": [12.9, 13.0, 13.1], "optB88-vdW": [12.7, 12.9, 13.0], "RPBE": [12.8, 12.9, 13.0], "range": [0.2, 0.1, 0.1], "range_without_RPBE": [0.2, 0.1, 0.1]}}, "backward": {"rev-vdW-DF2_zero_point_change_to_the_top_eV": -0.04, "rev-vdW-DF2_prefactor_over_the_top_at_300_°C_per_s": "8.7e+12", "log10_rate_constant_per_s": {"rev-vdW-DF2": [7.8, 8.7, 9.4], "r²SCAN+rVV10": [7.4, 8.4, 9.1], "optB88-vdW": [7.8, 8.7, 9.4], "RPBE": [7.8, 8.7, 9.4], "range": [0.4, 0.3, 0.3], "range_without_RPBE": [0.4, 0.3, 0.3]}}}, "in_rev-vdW-DF2": {"apart": {"SiH2OH*": "Si to 3 Mo; H to 1 Mo (×2)", "H*": "H to 3 Mo", "SiHOH*": "Si to 4 Mo; H to 1 Mo"}, "along_the_path": {"before": {"eV_against_the_top_on_the_structures_mesh": -0.07, "parting_Si3–H4_Å": 1.69, "bonded": "Si to 3 Mo; H to 1 Mo (×2)"}, "top": {"eV_against_the_top_on_the_structures_mesh": 0.0, "parting_Si3–H4_Å": 1.93, "bonded": "Si to 3 Mo; H to 1 Mo (×2)"}, "after": {"eV_against_the_top_on_the_structures_mesh": -0.38, "parting_Si3–H4_Å": 3.28, "bonded": "Si to 4 Mo; H to 3 Mo; H to 1 Mo"}}, "at_the_top": {"bonds_to_the_slab_Å": {"Si3–Mo(s)": [2.46, 2.54, 2.56], "H4–Mo(s)": [1.8], "H5–Mo(s)": [1.83]}, "own_bonds_Å": {"O1–H2": 0.97, "O1–Si3": 1.65, "Si3–H5": 1.78}, "bader_charge_e": -0.55, "bader_charges_e": {"O1": -1.38, "H2": 0.58, "Si3": 1.12, "H4": -0.38, "H5": -0.49}, "work_function_eV": {"clean": 4.84, "with_it": 4.67}, "d_band_centre_of_the_bonded_atoms_when_clean_eV": -0.21, "largest_move_of_a_slab_atom_Å": 0.12, "wavenumbers_cm-1": "436i 70 107 148 203 233 277 501 605 766 851 884 1518 1602 3713", "structure_Å": "O1 0.00 0.00 3.48; H2 0.17 -0.79 4.02; Si3 0.19 -0.15 1.85; H4 1.45 1.30 1.66; H5 1.68 -1.12 1.89; Mo(s) -1.18 -1.22 0.00; Mo(s) 1.63 -1.30 0.07; Mo(s) 0.69 1.44 0.03"}}, "run_times": ["a search for a fragment's poses with the learned potential PET-MAD (69 atoms): 315 s on 16 vCPUs (AMD EPYC).", "a search for a step's saddles with the learned potential PET-MAD (69 atoms): 592 s on 16 vCPUs (AMD EPYC).", "rev-vdW-DF2 search for a saddle and its ends in our DFT code, with the learned potential PET-MAD choosing the steps, 2 runs (69 atoms): 666 to 803 s each on 16 vCPUs (AMD EPYC).", "rev-vdW-DF2 relaxation of a slab in our DFT code (64 atoms): 29 s on 16 vCPUs (AMD EPYC).", "rev-vdW-DF2 single point on a slab in our DFT code, with a search for lower electronic states, 3 runs (64 to 69 atoms): 20 to 382 s each on 16 vCPUs (AMD EPYC).", "r²SCAN+rVV10 single point on a slab in our DFT code, with a search for lower electronic states, 2 runs (64 to 69 atoms): 166 to 212 s each on 16 vCPUs (AMD EPYC).", "optB88-vdW single point on a slab in our DFT code, with a search for lower electronic states, 2 runs (64 to 69 atoms): 41 to 81 s each on 16 vCPUs (AMD EPYC).", "RPBE single point on a slab in our DFT code, with a search for lower electronic states, 2 runs (64 to 69 atoms): 45 to 60 s each on 16 vCPUs (AMD EPYC).", "searches for saddles and their ends with a learned potential, and not DFT (69 atoms): 23 s on one shared H100.", "rev-vdW-DF2 force constants of an adsorbate by finite differences in our DFT code (69 atoms): 619 s on 16 vCPUs (AMD EPYC)."]}